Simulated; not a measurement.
{"formula": "Ba2SmInTe5", "space_group": "Cmc2_1", "property": "a U for most anions' p and metals' d shells, and the gap", "method": {"name": "ACBN0, starting from the crystal as relaxed in r²SCAN+rVV10", "program": "Octopus 16.4; Quantum ESPRESSO 7.5", "run_in": "PBEsol+U by ACBN0", "as_run": ["Octopus calculated a U, less its J, for each shell below, from its own orbitals and occupations by ACBN0, self-consistently in PBEsol, without spin or spin–orbit coupling and with no atom moved."], "by_quantity": ["band gap: PBEsol with ACBN0's U's"], "in_general": "ACBN0 gives most anions' p shells and most metals' filled or filling d shells a U, from their Hartree–Fock energy, self-consistently in PBEsol without spin–orbit coupling. Its orbitals aren't orthogonalised, which can change gaps by 1 eV. A magnet starts from its ground state's order, and its orbitals' states aren't searched. On 67 crystals, four magnetic, our tests missed measured gaps by 0.5 eV on average, and by up to 2.4. Octopus calculates the U's and the bands, and Quantum ESPRESSO checks the gap with the same U's. Our own scripts read the gaps from them.", "caveats": ["Our PAW files hold the 4f electrons of Sm in the core, as those of a trivalent ion, so its 4f moments and levels are left out unless a method treats that shell by name."]}, "notes": ["Octopus calculated a U, less its J, for each shell below, from its own orbitals and occupations by ACBN0, self-consistently in PBEsol, without spin or spin–orbit coupling and with no atom moved.", "The band edges were sought on the k-mesh, and at the ground state's own edges and nearest valleys.", "The 4f electrons of Sm are held in the core, so their levels are left out of the gap.", "The pseudopotential of Sm was made with PBE."], "values": {"band_gap_by_ACBN0_in_eV": 1.18, "mean_U_of_the_most_electronegative_anion's_p_shell_by_ACBN0_in_eV": 3.7}, "structure": {"cell": {"a": 4.571, "b": 20.313, "c": 14.19}, "sites": [["Ba", "4a", 0, 0.1186, 0], ["Ba", "4a", 0, 0.1292, 0.3657], ["Sm", "4a", 0, 0.2091, 0.6646], ["In", "4a", 0, 0.4437, 0.2482], ["Te", "4a", 0, 0.0474, 0.6315], ["Te", "4a", 0, 0.2923, 0.018], ["Te", "4a", 0, 0.3107, 0.3204], ["Te", "4a", 0, 0.358, 0.6808], ["Te", "4a", 0, 0.4959, 0.9205]], "relaxed_in": "r²SCAN+rVV10", "starting_structure": "a measured one from the Crystallography Open Database"}, "notes_on_the_results": {"notes": ["Hubbard U: In 4d 16.05, Te1 5p 4.17, Te2 5p 3.59, Te3 5p 4.07, Te4 5p 3.29 and Te5 5p 3.60 eV. No other shell gets one. A state counts towards a U by its share on that shell, so the U is smaller, often by half, where the shell's band mixes with another.", "Band gap: those U's give 1.18 eV (Quantum ESPRESSO, which checks it, gives 1.20 eV). It is direct. In plain PBEsol, on the same structure, the gap is 0.62 eV."]}, "run_times": {"this_calculation": ["Octopus, PBEsol ACBN0 self-consistent DFT+U ground state with a second run without U (18 atoms, 16 k-points, 28×62×84 real-space grid): 65 min on 32 vCPUs (Intel Xeon)."]}}